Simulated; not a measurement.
{"formula": "CaReO4Cl·2H2O", "space_group": "Cmcm", "property": "surface energy and band edges", "of": {"face": "(1 1 0)", "termination": "Ca, with O at 0.25 Å beneath it as cut"}, "method": {"name": "r²SCAN on a slab, with HSE06 for the band edges that are marked so", "program": "dft", "known_error": "In our tests on ten faces, ionisation energies were on average 0.4 eV off in HSE06 and 0.8 in r²SCAN, and up to 1.1 and 1.7 too low (MgO), and seven faces' affinities 0.3 and 0.4 eV off on average, and up to 0.9 and 1.2; the surface energy is untested."}, "notes": ["The band edges are the crystal's own, and leave out the face's states in the gap.", "The cut breaks 11.4 Ca–O (2.40 to 2.54 Å) bonds per nm², for the two new faces together.", "The slab is bare and stoichiometric. A learned potential (PET-OMat) chose its cut and starting positions, from which r²SCAN relaxed it, with its middle held. A reconstruction may have been missed.", "The values leave out spin–orbit coupling.", "The remaining notes are on the crystal's structure and ground state.", "The gap in r²SCAN is typically 20 to 30% too narrow, by our tests."], "structure": {"cell": {"a": 7.033, "b": 14.19, "c": 6.653}, "sites": [["Ca", "4c", 0, 0.091, 0.25], ["Re", "4c", 0, 0.742, 0.25], ["O", "8e", 0.2024, 0, 0], ["O", "8f", 0, 0.1853, 0.5424], ["O", "8g", 0.1989, 0.6711, 0.25], ["H", "16h", 0.2101, 0.4556, 0.0658], ["Cl", "4c", 0, 0.3848, 0.25]], "relaxed_in": "r²SCAN", "starting_structure": "a measured one from the Crystallography Open Database", "slab": {"atoms": 78, "thickness_A": 18.9, "surface_cell": {"a": 6.65, "b": 7.92, "gamma": 90.0}}}, "values": {"surface_energy_J_per_m2": 0.4, "ionisation_energy_eV": 6.8, "electron_affinity_eV": 3.12, "ionisation_energy_hse06_eV": 7.4, "electron_affinity_hse06_eV": 2.81, "gap_at_face_eV": 3.41, "filled_surface_states_above_valence_top_eV": 0.27, "tensile_surface_stress_averaged_over_directions_N_per_m": -0.2, "outer_atoms_move_out_from_slab_middle_A": {"Ca": -0.32}}, "ground_state": {"method": "r²SCAN", "program": "dft", "energy_above_hull_meV_per_atom": 0, "magnetic_order": "none"}, "notes_on_the_results": {"notes": ["Another cut of this face gives 0.36 J/m²."]}, "run_times": {"this_property": ["The learned potential PET-OMat, first guess at the structure, which DFT may not use (26 atoms): 13 s on 4 vCPUs (AMD EPYC).", "The learned potential PET-OMat, screening and relaxations of candidate slabs, 3 runs (at most 128 atoms): from 3.7 min (1 face) to 20 min (12 faces) on 16 vCPUs (AMD EPYC), summing to 33 min.", "r²SCAN relaxation in a fixed cell, 8 runs (cell with vacuum): from 23 s (52 atoms, 9 k-points, 6 steps) to 2.1 min (156 atoms, 6 k-points, 7 steps) on 16 vCPUs (AMD EPYC), summing to 6.7 min.", "r²SCAN single point, 12 runs: from 10 s (52 atoms, 24 k-points) to 71 s (156 atoms, 6 k-points, cell with vacuum) on 16 vCPUs, summing to 5.9 min.", "r²SCAN single point, 4 runs: from 15 s (26 atoms, 48 k-points) to 48 s (52 atoms, 4 k-points, cell with vacuum) on 4 vCPUs, summing to 2.1 min.", "r²SCAN single point with band energies, 4 runs (cell with vacuum): from 40 s (78 atoms, 12 k-points, bands at 16 k-points) to 2.5 min (156 atoms, 6 k-points, bands at 17 k-points) on 16 vCPUs (AMD EPYC), summing to 5.6 min.", "r²SCAN single point with band energies, 2 runs (26 atoms, bands at 1 k-point): 9 s (3×3×3 k-mesh) and 12 s (36 k-points) on 4 vCPUs (AMD EPYC).", "HSE06 single point with band energies (26 atoms, 3×3×3 k-mesh, bands at 3 k-points): 22 s on 16 vCPUs (AMD EPYC).", "HSE06 single point, 4 runs (cell with vacuum): from 32 s (52 atoms, 4 k-points) to 75 s (104 atoms, 2 k-points) on 16 vCPUs, summing to 3.2 min.", "Together these used 15 vCPU-hours.", "These runs were for 4 cuts of its faces together."]}}